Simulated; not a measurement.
{"formula": "Ni3In", "space_group": "I4/mmm", "property": "relaxed structure and formation energy", "method": {"name": "r²SCAN", "program": "dft", "known_error": "On magnetic metals in our tests, it missed measured formation enthalpies by 0.08 eV per atom and volumes by 2% on average. Its competing phases and elements may have used any of our builds. Put on one zero, their energies agreed within 0.13 meV per atom in nine of ten, but about one magnetic run in fifty ended in another state."}, "notes": ["A learned potential took the relaxation's first steps, and DFT finished it. No distortion of lower symmetry was looked for, except any that an order of spins or orbitals brings, so the crystal may be unstable against one.", "The hull is built from a list of measured and predicted phases of these elements, in the same method. Most of those were relaxed by a learned potential and then loosely by DFT, which in a few left the potential's cell as it was.", "In our tests the cohesive energies of 22 transition metals missed by 0.4 eV per atom on average, and a compound carries its elements' errors in proportion.", "The states at the Fermi level are averaged over about 0.1 eV.", "A label such as Ni1 counts that element's sites, in the structure's order.", "The formation energy is relative to ferromagnetic fcc Ni and tetragonal In."], "caution": "Some of these results are doubtful; see the notes after them.", "values": {"formation_energy_eV_per_atom": -0.024, "energy_above_hull_meV_per_atom": 87, "cohesive_energy_eV_per_atom": 4.11, "band_gap_eV": 0.0, "states_at_fermi_level_per_eV_per_atom": 0.87, "unenhanced_sommerfeld_coefficient_mJ_per_K2_per_mol_of_atoms": 2.06, "density_g_per_cm3": 9.55, "volume_Å3_per_atom": 12.64, "magnetic_order": "antiferromagnetic", "kind_of_order_is_decided_in_this_method": false, "net_moment_μB_per_formula_unit": 0.0, "dimensions_of_bonding": 3, "is_polar": false, "nearest_neighbours_Å": {"Ni–In": 2.58, "Ni–Ni": 2.58}, "neighbours": {"Ni1": "8 Ni at 2.58 Å and 4 In at 2.68 Å [cuboctahedron]", "Ni2": "8 Ni (4 at 2.58 and 4 at 2.68 Å) and 4 In at 2.58 Å [cuboctahedron]", "In": "12 Ni (8 at 2.58 and 4 at 2.68 Å) [cuboctahedron]"}, "shortest_distances_of_other_pairs_Å": {"In–In": 3.8}, "lowest_mixture_of_other_formulas": [{"formula": "NiIn", "space_group": "P6/mmm", "share_of_atoms": 0.5, "formation_energy_eV_per_atom": -0.222, "structure_is_from": "the Materials Project"}, {"formula": "Ni", "share_of_atoms": 0.5}], "energy_above_that_mixture_meV_per_atom": 87}, "measured": ["Measured on InNi3 (P63/mmc): Sommerfeld coefficient 12.9 mJ/(K² mol of atoms) (with the phonons' share taken from Ni₃Sn, at a low temperature, from the heat capacity, on a sintered polycrystal).", "Measured on InNi3 (P63/mmc): band gap 0 eV (a metal, no gap).", "Measured on InNi3 (P63/mmc): formation enthalpy -47.1 kJ/mol (at 298 K).", "Measured on InNi3 (P63/mmc): formation enthalpy -46.93 kJ/mol (298.15 K, experimental value quoted from Schmid)."], "structure": {"cell": {"a": 3.796, "c": 7.018}, "sites": [["Ni", "2a", 0, 0, 0], ["Ni", "4d", 0, 0.5, 0.25], ["In", "2b", 0, 0, 0.5]], "relaxed_in": "r²SCAN", "before_relaxation": {"source": "a calculated one from the Open Quantum Materials Database", "space_group": "I4/mmm", "cell": {"a": 3.785, "c": 7.26}, "sites": [["Ni", "2a", 0, 0, 0], ["Ni", "4d", 0, 0.5, 0.25], ["In", "2b", 0, 0, 0.5]]}}, "notes_on_the_results": {"notes": ["Another structure of this formula, one from the Materials Project in space group P6_3/mmc, lies 36 meV per atom below the crystal. That structure has a formation energy of −0.060 eV per atom and 12.7 Å³ per atom, and is listed with 8 atoms in its primitive cell. On its own mesh of k-points, that structure's gap is zero in r²SCAN. The Materials Project or the COD lists a sample in that space group.", "The magnetic order is undecided, since the lowest states are too close to rank with confidence. DFT often gives a metal weak moments that the real one lacks, so this one's may not be real.", "In its magnetic order, a distortion strains the crystal by up to 0.3% and shifts atoms by up to 0.02 Å, which is averaged out in the structure that is given."]}, "run_times": {"relaxation_and_ground_state": ["The learned potential PET-OMat, first guess at the structure, which DFT may not use (4 atoms): 8 s on 4 vCPUs (AMD EPYC).", "r²SCAN single point, 12 runs: from 6 s (4 atoms, 600 k-points, light settings) to 25 s (8 atoms, 300 k-points, spin-polarised, light settings) on 4 vCPUs (Intel Xeon), summing to 3.0 min.", "r²SCAN single point (8 atoms, 2,400 k-points, spin-polarised): 50 s on 16 vCPUs (Intel Xeon).", "r²SCAN relaxation (4 atoms, 800 k-points, spin-polarised, 5 steps): 18 s on 4 vCPUs (Intel Xeon).", "r²SCAN relaxation, 3 runs (spin-polarised): from 12 s (8 atoms, 400 k-points, 6 steps) to 28 s (4 atoms, 4,800 k-points, 5 steps) on 16 vCPUs (Intel Xeon), summing to 65 s.", "r²SCAN single point with band energies, 2 runs (8 atoms, 2,400 k-points, bands at 318 k-points, spin-polarised): 64 s each on 16 vCPUs (Intel Xeon).", "Together these used 78 vCPU-minutes."]}}